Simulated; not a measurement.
{"formula": "V2Ru3Pt", "space_group": "I4_1/amd", "property": "Mössbauer parameters", "of": {"nucleus": "99Ru"}, "method": {"name": "r²SCAN", "program": "dft", "known_error": "In our tests its isomer shifts missed 11 measured ones by 0.06 mm/s on average, of a range of 1.9."}, "notes": ["The parameters are for atoms at rest. Velocities are for the γ ray of 89.4 keV. The coupling is eQVzz, for the excited level's tabulated quadrupole moment Q of +231 mb (Stone, IAEA, INDC(NDS)-0833, 2021). A site's number counts its element's sites in the structure's order.", "The isomer shift is against Ru metal, from the density at the nucleus by a straight line that is fitted to the measured shifts of 11 sites. Four of those are complex ions, which we calculated in salts of our own choice. We haven't compared this nucleus's calculated couplings with measured ones.", "Spin–orbit coupling is left out, which can move the gradients at and beside Pt. In our tests it moved some heavy elements' by next to nothing, and Bi's in Bi₂Se₃ by over half."], "structure": {"origin_choice": 2, "cell": {"a": 3.744, "c": 23.49}, "sites": [["V", "8e", 0, 0.25, 0.0444], ["Ru", "4a", 0, 0.75, 0.125], ["Ru", "8e", 0, 0.25, 0.2078], ["Pt", "4b", 0, 0.25, 0.375]], "relaxed_in": "r²SCAN", "starting_structure": "a calculated one from the Alexandria database"}, "values": {"sites": {"Ru1": {"isomer_shift_mm_per_s": -0.04, "quadrupole_coupling_mm_per_s": 0.25, "Vzz_1e21_V_per_m2": 3.24, "asymmetry": 0, "Vzz_axis": "along c"}, "Ru2": {"isomer_shift_mm_per_s": 0.01, "quadrupole_coupling_mm_per_s": -0.34, "Vzz_1e21_V_per_m2": -4.35, "asymmetry": 0.62, "Vzz_axis": "along c"}}, "mean_isomer_shift_mm_per_s": 0.0}, "ground_state": {"method": "r²SCAN", "program": "dft", "energy_above_hull_meV_per_atom": 124, "magnetic_order": "none"}, "notes_on_the_results": {"notes": ["By Löwdin's projections, Ru1's d orbitals hold 7.32 electrons, and dxy + dx²−y² − (dxz + dyz)/2 − dz² is +0.01, with z along the axis of Vzz; Ru2's d orbitals hold 7.32 electrons, and dxy + dx²−y² − (dxz + dyz)/2 − dz² is +0.04, with z along the axis of Vzz. These counts move charge from anions to cations, so they compare only between sites with like neighbours, and to about 0.03 electron. A positive imbalance makes Vzz more positive, but uneven p orbitals, which aren't counted, often outweigh it."]}, "run_times": {"this_property": ["r²SCAN single point with electric field gradients (12 atoms, 1,152 k-points): 25 s on 16 vCPUs (Intel Xeon).", "r²SCAN single point with electric field gradients (12 atoms, 675 k-points): 53 s on 4 vCPUs (Intel Xeon).", "r²SCAN single point (12 atoms, 675 k-points): 53 s on 4 vCPUs (Intel Xeon).", "Together these used 14 vCPU-minutes."]}}